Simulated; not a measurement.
{"material": "amorphous SiO₂/largely crystalline HfO₂ with an oxide layer of 75% V and 25% Y", "family": "dipole layers between amorphous silica and largely crystalline hafnia", "design": {"dopant": "V", "codopant": "Y", "share": 25}, "added_cations_1e14_per_cm2": {"V": 5.44, "Y": 1.81}, "method": "Learned potentials made this structure. NEP89 quenched the two films, and PET-MAD relaxed them, and then, with every mass set to 25 u, melted the middle of the stack at 5000 K, held it at 3200 K for 4.5 ps, cooled it to 1400 K in 9 ps and then to 100 K, and relaxed it. r²SCAN at 500 eV (PAW, Γ point, dipole correction) then relaxed it for up to 12 steps, towards 0.12 eV/Å. Atoms tagged 0 stayed where the potentials put them, and those tagged 2 moved as one body. The undoped stacks' and crystalline oxides' values were calculated beforehand in the DFT code, with the same PAW files. A threshold shift is the vacuum step of a blank, which is the same stack with a layer of HfO₂, less this stack's.", "check_against_measurements": "This method missed its check: for six elements, differences between mean shifts were 0.32 V off, where 0.25 was allowed and predicting no change gives 0.44. That supports a large change's direction, and not its size. The other quantities are unchecked. No measured shift was compared for V. Measured with Y alone, in other stacks: −0.14 V for 0.1 nm of its oxide, and −0.22 V for 0.7 nm (Zheng et al., IEEE Transactions on Electron Devices, 2022).", "limits": "There is no silicon channel, gate metal or fixed charge, and the layer was put at the interface by hand. The potentials have no explicit long-range electrostatics. PET-MAD's energies favour large dipoles more than r²SCAN's do, so it probably exaggerates differences between layers. The slab's free faces can set its gap. The melt's height is fixed by an assumed volume for each oxide, which the added thickness mostly repeats.", "note": "This is one small glass. Its step scatters from glass to glass by 0.6 to 1.2 V, depending on the layer, so only the mean of many is a prediction. A state's shares are as the DFT code divides it among the atoms, and another division would give other shares.", "zero_of_the_shifts": "The blank only adds HfO₂ to HfO₂, which should shift nothing, yet its vacuum step lies 0.26 ± 0.05 V from that of the stack with no layer, for an unknown cause. So the zero of these shifts is unsure by about that much, and those from the blank were mostly more negative than the measured ones.", "threshold_shift_of_all_cells_V": {"mean": -0.318, "standard_error": 0.074, "cells": 126, "mean_from_the_stack_with_no_layer": -0.05}, "r2SCAN": {"vacuum_step_hafnia_less_silica_eV": -0.744, "slab_gap_eV": 1.939, "highest_filled_state_shares": {"O": 0.96, "Si": 0.0, "Hf": 0.04, "V": 0.0, "Y": 0.0}, "lowest_empty_state_shares": {"O": 0.29, "Si": 0.0, "Hf": 0.01, "V": 0.69, "Y": 0.01}, "threshold_shift_V": -0.172, "largest_force_left_eV_per_angstrom": 0.103, "dopants": {"V": {"effective_coordination_number": 3.77, "oxygen_bond_angstrom": 1.706, "share_of_its_oxygens_on_Si": 0.14, "share_of_its_oxygens_on_Hf": 0.64}, "Y": {"effective_coordination_number": 5.4, "oxygen_bond_angstrom": 2.262, "share_of_its_oxygens_on_Si": 0.25, "share_of_its_oxygens_on_Hf": 0.5}}, "Si_O_Si_bridges": 45, "oxygens_on_one_Si": 6, "O_O_bonds": 0}, "structure_from_the_learned_potentials": {"cell_angstrom": [10.5, 10.5, 30.0], "elements": "O O O O O O O O O O Si O O Si O Si O Si Si Si O O Si O Si Si O O O O O O O O O Si Si Si Si O O O O Si Si Si Si O O O O O O Si O Si Si Si O Si Si O O O Si O O O O O O O O O Hf O O Hf O O O O Hf Hf O Hf Hf O O O O O O O Hf Hf Hf O O O Hf O O O O Hf O O O O O Hf Hf O O O O Hf O O O Hf Hf O O Hf Hf O O O Hf O Hf O O Hf Hf O Hf O Hf O O O V O O V O V O O Y O O O O O O O O V Y O V O V O O O", "tags": "11111101011001100110110011000111111010000000110010101101010001010100000021221212222211112112111112211221111222121222221121212211222221111121221111111111111111111111111111", "positions_angstrom": [[2.482, 6.578, 12.854], [4.976, 6.528, 13.006], [9.78, 10.146, 11.103], [1.494, 0.422, 9.94], [10.109, 4.648, 11.133], [9.344, 3.388, 13.406], [4.453, 9.65, 6.97], [7.524, 0.97, 15.362], [8.537, 1.467, 6.521], [8.781, 6.796, 11.115], [3.772, 5.768, 12.237], [7.376, 3.233, 5.208], [0.946, 4.693, 7.21], [2.821, 3.024, 12.926], [5.752, 0.087, 10.758], [6.876, 3.673, 9.132], [5.668, 2.308, 6.733], [6.086, 0.082, 12.338], [1.56, 1.963, 10.436], [7.638, 4.477, 6.249], [7.596, 4.639, 10.205], [6.97, 2.12, 9.617], [7.037, 1.801, 5.993], [3.736, 7.984, 9.029], [9.03, 4.531, 14.535], [0.0, 10.304, 9.695], [4.227, 7.091, 6.622], [0.634, 2.072, 6.801], [2.06, 8.692, 7.103], [5.291, 9.265, 12.931], [2.776, 2.192, 11.505], [3.94, 5.928, 10.632], [7.658, 10.248, 12.524], [0.198, 2.198, 11.325], [9.82, 0.372, 13.807], [10.15, 5.696, 7.234], [8.729, 7.125, 12.705], [1.544, 3.213, 7.539], [5.978, 0.838, 9.38], [6.539, 0.26, 5.616], [0.088, 8.867, 8.936], [5.784, 6.479, 8.599], [7.687, 3.846, 7.747], [4.573, 2.698, 7.859], [5.805, 7.803, 12.469], [4.805, 7.022, 9.773], [0.469, 8.68, 7.354], [9.09, 5.178, 6.108], [5.767, 7.75, 10.847], [5.279, 3.87, 8.774], [1.3, 8.009, 14.957], [10.352, 9.984, 6.578], [3.892, 4.232, 12.704], [9.229, 9.953, 12.592], [9.738, 0.863, 8.708], [10.467, 3.512, 12.233], [5.798, 6.813, 6.991], [9.021, 5.453, 10.244], [4.536, 1.378, 8.815], [9.944, 0.983, 7.108], [3.575, 8.362, 7.44], [7.238, 7.539, 13.113], [6.461, 5.6, 6.162], [9.884, 4.743, 15.845], [6.073, 9.755, 6.833], [3.255, 2.271, 14.307], [9.519, 5.755, 8.727], [6.605, 8.215, 6.681], [3.15, 3.108, 7.198], [6.627, 10.364, 8.249], [1.504, 2.949, 9.127], [10.481, 7.232, 6.836], [4.616, 1.345, 22.974], [9.756, 5.218, 21.182], [1.113, 8.066, 24.364], [1.111, 9.32, 22.781], [10.153, 7.211, 17.13], [6.362, 5.482, 23.264], [9.708, 8.006, 21.187], [1.116, 6.595, 22.976], [6.362, 4.107, 24.734], [8.11, 9.322, 22.781], [9.863, 5.484, 23.264], [4.615, 2.815, 24.366], [2.265, 5.605, 15.39], [1.023, 4.691, 20.418], [0.895, 5.532, 16.998], [0.971, 9.361, 19.06], [8.113, 6.598, 22.974], [8.118, 6.775, 19.397], [4.072, 7.794, 15.274], [1.116, 4.069, 22.784], [4.536, 10.275, 18.966], [6.352, 0.219, 21.117], [3.172, 6.539, 19.075], [1.219, 8.426, 20.848], [1.113, 0.797, 19.995], [2.865, 1.667, 24.792], [2.863, 4.108, 24.742], [4.537, 1.511, 16.736], [8.186, 4.679, 20.075], [9.858, 1.668, 24.791], [2.865, 6.919, 24.792], [7.385, 4.384, 18.029], [5.264, 4.115, 16.369], [8.181, 0.876, 20.195], [4.694, 7.766, 18.068], [6.362, 9.359, 24.739], [8.114, 1.35, 22.965], [4.613, 6.597, 22.972], [1.198, 6.706, 19.973], [9.861, 0.232, 23.265], [4.748, 4.174, 20.589], [6.362, 6.916, 24.791], [9.863, 6.918, 24.79], [4.619, 9.321, 22.779], [4.61, 4.07, 22.783], [2.863, 0.233, 23.264], [2.977, 5.108, 21.072], [10.046, 4.498, 18.666], [1.112, 1.345, 22.981], [4.859, 9.288, 20.732], [4.615, 8.066, 24.364], [9.954, 0.294, 21.151], [2.863, 9.359, 24.733], [8.113, 2.816, 24.36], [2.535, 1.67, 16.233], [7.958, 2.784, 20.29], [8.113, 4.074, 22.778], [6.368, 1.665, 24.789], [8.112, 8.067, 24.365], [9.862, 4.11, 24.735], [6.365, 0.23, 23.263], [0.93, 2.752, 20.106], [6.664, 6.609, 16.495], [0.98, 8.863, 17.009], [0.14, 2.69, 17.959], [1.813, 1.403, 18.163], [1.113, 2.818, 24.368], [2.051, 4.876, 18.551], [2.864, 5.48, 23.268], [9.858, 9.36, 24.736], [9.699, 1.157, 18.808], [2.628, 10.464, 21.085], [6.714, 4.824, 16.587], [1.472, 3.337, 16.53], [6.323, 9.135, 16.517], [9.141, 0.583, 15.446], [4.683, 2.446, 19.561], [2.553, 7.03, 14.588], [8.145, 9.301, 19.402], [4.724, 5.332, 19.055], [8.246, 8.082, 17.496], [9.62, 8.429, 13.006], [3.295, 7.961, 20.566], [1.362, 3.758, 13.032], [6.363, 8.004, 20.989], [9.882, 1.87, 16.175], [7.491, 4.109, 15.082], [6.451, 5.079, 21.092], [5.686, 1.43, 13.061], [5.162, 1.241, 18.426], [5.758, 2.283, 14.929], [2.18, 7.274, 17.431], [8.102, 8.046, 20.584], [9.498, 9.657, 16.444], [5.293, 7.861, 16.528], [1.86, 10.357, 16.024], [9.106, 5.909, 13.681], [6.805, 1.12, 18.44]]}, "structure_after_r2SCAN": {"cell_angstrom": [10.5, 10.5, 30.0], "elements": "O O O O O O O O O O Si O O Si O Si O Si Si Si O O Si O Si Si O O O O O O O O O Si Si Si Si O O O O Si Si Si Si O O O O O O Si O Si Si Si O Si Si O O O Si O O O O O O O O O Hf O O Hf O O O O Hf Hf O Hf Hf O O O O O O O Hf Hf Hf O O O Hf O O O O Hf O O O O O Hf Hf O O O O Hf O O O Hf Hf O O Hf Hf O O O Hf O Hf O O Hf Hf O Hf O Hf O O O V O O V O V O O Y O O O O O O O O V Y O V O V O O O", "tags": "11111101011001100110110011000111111010000000110010101101010001010100000021221212222211112112111112211221111222121222221121212211222221111121221111111111111111111111111111", "positions_angstrom": [[2.362, 6.668, 12.701], [4.872, 6.578, 12.996], [9.676, 10.176, 11.054], [1.455, 0.421, 9.982], [10.074, 4.712, 11.111], [9.224, 3.431, 13.333], [4.453, 9.65, 6.97], [7.284, 1.091, 15.144], [8.537, 1.467, 6.521], [8.703, 6.87, 11.045], [3.68, 5.838, 12.199], [7.376, 3.233, 5.208], [0.946, 4.693, 7.21], [2.719, 3.1, 12.869], [5.703, 0.033, 10.709], [6.876, 3.673, 9.132], [5.668, 2.308, 6.733], [5.979, 0.106, 12.294], [1.495, 1.976, 10.431], [7.638, 4.477, 6.249], [7.572, 4.659, 10.2], [6.968, 2.12, 9.629], [7.037, 1.801, 5.993], [3.736, 7.984, 9.029], [8.856, 4.604, 14.413], [-0.026, 10.298, 9.694], [4.227, 7.091, 6.622], [0.634, 2.072, 6.801], [2.06, 8.692, 7.103], [5.202, 9.293, 12.91], [2.709, 2.244, 11.479], [3.922, 5.924, 10.6], [7.55, 10.288, 12.494], [0.118, 2.236, 11.283], [9.7, 0.508, 13.706], [10.15, 5.696, 7.234], [8.644, 7.198, 12.634], [1.544, 3.213, 7.539], [5.978, 0.838, 9.38], [6.539, 0.26, 5.616], [0.088, 8.867, 8.936], [5.784, 6.479, 8.599], [7.687, 3.846, 7.747], [4.573, 2.698, 7.859], [5.726, 7.833, 12.459], [4.797, 7.018, 9.765], [0.469, 8.68, 7.354], [9.09, 5.178, 6.108], [5.741, 7.75, 10.843], [5.279, 3.87, 8.774], [1.068, 8.212, 14.746], [10.352, 9.984, 6.578], [3.791, 4.308, 12.694], [9.124, 10.026, 12.543], [9.738, 0.863, 8.708], [10.375, 3.55, 12.19], [5.798, 6.813, 6.991], [8.978, 5.501, 10.228], [4.536, 1.378, 8.815], [9.944, 0.983, 7.108], [3.575, 8.362, 7.44], [7.155, 7.557, 13.105], [6.461, 5.6, 6.162], [9.611, 4.843, 15.778], [6.073, 9.755, 6.833], [3.162, 2.34, 14.227], [9.519, 5.755, 8.727], [6.605, 8.215, 6.681], [3.15, 3.108, 7.198], [6.627, 10.364, 8.249], [1.504, 2.949, 9.127], [10.481, 7.232, 6.836], [4.472, 1.531, 22.731], [9.61, 5.414, 20.954], [0.969, 8.252, 24.121], [0.967, 9.506, 22.537], [9.897, 7.392, 16.941], [6.218, 5.668, 23.02], [9.517, 8.171, 20.967], [0.972, 6.781, 22.733], [6.218, 4.293, 24.49], [7.965, 9.508, 22.538], [9.719, 5.669, 23.02], [4.471, 3.0, 24.122], [1.926, 5.754, 15.216], [0.881, 4.847, 20.228], [0.621, 5.707, 16.88], [0.824, 9.544, 18.865], [7.968, 6.784, 22.73], [7.91, 6.948, 19.17], [3.802, 7.917, 15.091], [0.972, 4.255, 22.541], [4.397, 10.451, 18.727], [6.196, 0.393, 20.866], [2.986, 6.706, 18.837], [1.02, 8.545, 20.622], [0.983, 0.968, 19.839], [2.721, 1.853, 24.548], [2.718, 4.294, 24.499], [4.401, 1.706, 16.585], [8.059, 4.858, 19.844], [9.714, 1.854, 24.548], [2.721, 7.104, 24.548], [7.174, 4.557, 17.802], [5.05, 4.31, 16.141], [8.042, 1.04, 19.967], [4.477, 7.954, 17.846], [6.218, 9.544, 24.496], [7.969, 1.536, 22.722], [4.469, 6.783, 22.729], [0.988, 6.856, 19.705], [9.716, 0.418, 23.021], [4.608, 4.384, 20.344], [6.218, 7.102, 24.547], [9.719, 7.104, 24.546], [4.475, 9.507, 22.536], [4.466, 4.256, 22.539], [2.718, 0.418, 23.02], [2.828, 5.309, 20.833], [9.871, 4.689, 18.464], [0.968, 1.531, 22.737], [4.661, 9.478, 20.502], [4.47, 8.252, 24.12], [9.799, 0.454, 20.93], [2.719, 9.545, 24.489], [7.969, 3.002, 24.117], [2.37, 1.825, 16.135], [7.875, 2.955, 20.006], [7.969, 4.26, 22.535], [6.224, 1.851, 24.545], [7.968, 8.253, 24.122], [9.717, 4.296, 24.492], [6.221, 0.416, 23.02], [0.667, 2.922, 19.917], [6.435, 6.79, 16.275], [0.735, 9.034, 16.836], [-0.061, 2.839, 17.796], [1.687, 1.615, 18.048], [0.969, 3.004, 24.125], [1.887, 5.011, 18.336], [2.72, 5.666, 23.025], [9.714, 9.545, 24.493], [9.566, 1.242, 18.578], [2.555, 10.671, 20.865], [6.504, 5.004, 16.364], [1.233, 3.434, 16.33], [6.064, 9.318, 16.265], [8.906, 0.763, 15.291], [4.603, 2.641, 19.354], [2.284, 7.172, 14.428], [7.96, 9.464, 19.178], [4.564, 5.527, 18.806], [7.989, 8.274, 17.277], [9.506, 8.508, 12.968], [3.105, 8.132, 20.323], [1.26, 3.805, 12.991], [6.179, 8.185, 20.77], [9.551, 2.084, 16.037], [7.274, 4.266, 14.853], [6.312, 5.251, 20.845], [5.529, 1.486, 12.91], [5.063, 1.415, 18.229], [5.548, 2.453, 14.729], [1.93, 7.442, 17.224], [7.906, 8.211, 20.36], [9.253, 9.843, 16.287], [5.058, 8.03, 16.3], [1.617, 10.551, 15.906], [9.066, 5.956, 13.545], [6.708, 1.273, 18.2]]}, "run_times": ["melt and quench of 2 cells with the learned potential PET-MAD, 64 runs (170 atoms): 2,615 to 6,395 s each on 4 vCPUs (AMD EPYC, Intel Xeon).", "r²SCAN relaxation, 128 runs (170 atoms): 99 to 728 s each on 16 vCPUs (AMD EPYC, Intel Xeon).", "HSE06 single point, 4 runs (170 atoms): 606 to 1,028 s each on 16 vCPUs (AMD EPYC, Intel Xeon)."]}